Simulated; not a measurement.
{"material": "amorphous Ga₀.₆Ti₀.₄O₁.₀₃N₀.₄₄ on GaN", "family": "amorphous insulators on GaN and silicon carbide", "design": {"channel": "GaN", "host": "Ga", "guest": "Ti", "share": 0.4, "nitrogen": 0.3}, "what": "one periodic stack of amorphous Ga₀.₆Ti₀.₄O₁.₀₃N₀.₄₄ and GaN(0001), with two interfaces", "formula": "Ga150Ti20H18N144O58", "method": "Quenched from the melt with the learned potential PET-MAD, and partly relaxed in r²SCAN with the channel's inner planes held. The barriers use this stack's line-up, HSE06 edges for the channel, and dielectric-dependent PBE0 edges for the vibrating glass. The channel is two mirrored halves, whose backs are capped with hydrogen and face each other across a gap.", "check_against_measurements": {"summary": "Barriers for holes were compared with 18 photoemission values from three groups, mostly of simple oxides on GaN. A change of insulator within one group's values was 0.63 eV off, against 1.03 eV for predicting no change, but among the metal oxides alone it was hardly better than predicting no change. Barriers for electrons failed the same check (1.6 eV off, no better than no change), and oxynitrides, the interface's own dipole and the other properties are unchecked.", "properties": {"barrier for holes": {"bar": "missed, with an error in a change of 0.63 eV, where 0.5 was allowed and predicting no change gives 1.03", "least_change_taken_as_resolved": "0.65 eV"}}, "failed": {"barrier for electrons": "an error in a change of 1.63 eV, against a bar of 0.50 and 1.60 for predicting no change"}}, "known_limit": "Against 12 measured cases on GaN and SiC, ten of this method's conduction edges were within about 0.8 eV, as often high as low. MgO's was about 3 eV too low, and that of an oxide of Al and Ti 1.5 eV too high. So a change in the barrier for electrons between insulators was no better than predicting none.", "caveats": ["By our own rule, a cell is partly crystallised if its cations' strongest Bragg peak is over half a perfect crystal's. Glassy ones have 0.15 to 0.4 of it, and some lie between.", "The hybrid's gaps of these glasses can miss those of real films by about 2 eV either way. Silica's is 9.9 eV against a measured 8.9 (Afanas'ev and Stesmans, 2000), and MgO's barriers on GaN are 2.3 eV for holes and 0.1 for electrons, against a measured 1.2 and 2.8 (Supardan and colleagues, 2019)."], "against_photoemission": "This very pair wasn't compared. In the check's Ga₂O₃ on GaN, the insulator's conduction edge over the channel's valence edge is 0.38 eV below one group's measured value, and the barrier for holes is within 0.1 eV of one group's measured value. Nitrogen moves the valence edge, and this design may miss by another amount.", "quench_ps": 13.8, "partly_crystallised": false, "strongest_bragg_peak_of_the_cations": 0.236, "barriers_ev": {"electrons": 0.617, "holes": 0.153}, "r2scan_gap_at_one_k_point_ev": 0.732, "largest_force_left_ev_angstrom": 0.104, "structure_from_learned_potential": {"lattice_angstrom": [[9.567, 5.524, 0.0], [-9.567, 5.524, 0.0], [0.0, 0.0, 47.77]], "sites_fractional": [["Ga", 0.0011, 0.5028, 0.5851], ["Ga", 0.1696, 0.8349, 0.5862], ["Ga", 0.0005, 0.0022, 0.5883], ["Ga", 0.1651, 0.3346, 0.5867], ["Ga", 0.3354, 0.6683, 0.5866], ["Ga", 0.3346, 0.1724, 0.5881], ["Ga", 0.5005, 0.5004, 0.5884], ["Ga", 0.6663, 0.8354, 0.5842], ["Ga", 0.4984, 0.0023, 0.5864], ["Ga", 0.6727, 0.3344, 0.5906], ["Ga", 0.8352, 0.6694, 0.5858], ["Ga", 0.8332, 0.1675, 0.5858], ["N", 0.1699, 0.6689, 0.5729], ["N", 0.3335, 0.0045, 0.5741], ["N", 0.1646, 0.1676, 0.5735], ["N", 0.3339, 0.501, 0.5735], ["N", 0.4987, 0.8352, 0.5729], ["N", 0.5067, 0.3364, 0.5752], ["N", 0.6672, 0.6673, 0.5739], ["N", 0.8349, 0.0006, 0.5731], ["N", 0.6661, 0.1675, 0.5739], ["N", 0.8331, 0.5016, 0.5739], ["N", 0.0028, 0.837, 0.5738], ["N", 0.9983, 0.3347, 0.5731], ["Ga", 0.1675, 0.6671, 0.5325], ["Ga", 0.3334, 0.0011, 0.5331], ["Ga", 0.1664, 0.1665, 0.5331], ["Ga", 0.3335, 0.5, 0.533], ["Ga", 0.4992, 0.8335, 0.5324], ["Ga", 0.5015, 0.3337, 0.534], ["Ga", 0.6662, 0.6658, 0.5328], ["Ga", 0.8345, 0.0004, 0.5326], ["Ga", 0.6665, 0.1674, 0.5332], ["Ga", 0.8323, 0.4993, 0.5331], ["Ga", 0.0006, 0.8344, 0.533], ["Ga", 0.0002, 0.3333, 0.5326], ["N", 0.0, 0.5, 0.5196], ["N", 0.1667, 0.8333, 0.5196], ["N", 0.0, 0.0, 0.5196], ["N", 0.1667, 0.3333, 0.5196], ["N", 0.3333, 0.6667, 0.5196], ["N", 0.3333, 0.1667, 0.5196], ["N", 0.5, 0.5, 0.5196], ["N", 0.6667, 0.8333, 0.5196], ["N", 0.5, 0.0, 0.5196], ["N", 0.6667, 0.3333, 0.5196], ["N", 0.8333, 0.6667, 0.5196], ["N", 0.8333, 0.1667, 0.5196], ["Ga", 0.0, 0.5, 0.4786], ["Ga", 0.1667, 0.8333, 0.4786], ["Ga", 0.0, 0.0, 0.4786], ["Ga", 0.1667, 0.3333, 0.4786], ["Ga", 0.3333, 0.6667, 0.4786], ["Ga", 0.3333, 0.1667, 0.4786], ["Ga", 0.5, 0.5, 0.4786], ["Ga", 0.6667, 0.8333, 0.4786], ["Ga", 0.5, 0.0, 0.4786], ["Ga", 0.6667, 0.3333, 0.4786], ["Ga", 0.8333, 0.6667, 0.4786], ["Ga", 0.8333, 0.1667, 0.4786], ["N", 0.1667, 0.6667, 0.4652], ["N", 0.3333, 1.0, 0.4652], ["N", 0.1667, 0.1667, 0.4652], ["N", 0.3333, 0.5, 0.4652], ["N", 0.5, 0.8333, 0.4652], ["N", 0.5, 0.3333, 0.4652], ["N", 0.6667, 0.6667, 0.4652], ["N", 0.8333, 1.0, 0.4652], ["N", 0.6667, 0.1667, 0.4652], ["N", 0.8333, 0.5, 0.4652], ["N", 0.0, 0.8333, 0.4652], ["N", 1.0, 0.3333, 0.4652], ["Ga", 0.1667, 0.6667, 0.4242], ["Ga", 0.3333, 1.0, 0.4242], ["Ga", 0.1667, 0.1667, 0.4242], ["Ga", 0.3333, 0.5, 0.4242], ["Ga", 0.5, 0.8333, 0.4242], ["Ga", 0.5, 0.3333, 0.4242], ["Ga", 0.6667, 0.6667, 0.4242], ["Ga", 0.8333, 1.0, 0.4242], ["Ga", 0.6667, 0.1667, 0.4242], ["Ga", 0.8333, 0.5, 0.4242], ["Ga", 0.0, 0.8333, 0.4242], ["Ga", 1.0, 0.3333, 0.4242], ["N", 0.0, 0.5, 0.4108], ["N", 0.1667, 0.8333, 0.4108], ["N", 0.0, 0.0, 0.4108], ["N", 0.1667, 0.3333, 0.4108], ["N", 0.3333, 0.6667, 0.4108], ["N", 0.3333, 0.1667, 0.4108], ["N", 0.5, 0.5, 0.4108], ["N", 0.6667, 0.8333, 0.4108], ["N", 0.5, 0.0, 0.4108], ["N", 0.6667, 0.3333, 0.4108], ["N", 0.8333, 0.6667, 0.4108], ["N", 0.8333, 0.1667, 0.4108], ["Ga", 0.0, 0.5, 0.3699], ["Ga", 0.1667, 0.8333, 0.3699], ["Ga", 0.0, 0.0, 0.3699], ["Ga", 0.1667, 0.3333, 0.3699], ["Ga", 0.3333, 0.6667, 0.3699], ["Ga", 0.3333, 0.1667, 0.3699], ["Ga", 0.5, 0.5, 0.3699], ["Ga", 0.6667, 0.8333, 0.3699], ["Ga", 0.5, 0.0, 0.3699], ["Ga", 0.6667, 0.3333, 0.3699], ["Ga", 0.8333, 0.6667, 0.3699], ["Ga", 0.8333, 0.1667, 0.3699], ["N", 0.1667, 0.6667, 0.3565], ["N", 0.3333, 1.0, 0.3565], ["N", 0.1667, 0.1667, 0.3565], ["N", 0.3333, 0.5, 0.3565], ["N", 0.5, 0.8333, 0.3565], ["N", 0.5, 0.3333, 0.3565], ["N", 0.6667, 0.6667, 0.3565], ["N", 0.8333, 1.0, 0.3565], ["N", 0.6667, 0.1667, 0.3565], ["N", 0.8333, 0.5, 0.3565], ["N", 0.0, 0.8333, 0.3565], ["N", 1.0, 0.3333, 0.3565], ["H", 0.3333, 1.0, 0.3351], ["H", 0.1667, 0.1667, 0.3351], ["H", 0.3333, 0.5, 0.3351], ["H", 0.5, 0.8333, 0.3351], ["H", 0.6667, 0.6667, 0.3351], ["H", 0.6667, 0.1667, 0.3351], ["H", 0.8333, 0.5, 0.3351], ["H", 0.0, 0.8333, 0.3351], ["H", 1.0, 0.3333, 0.3351], ["Ga", 0.9987, 0.5022, 0.0024], ["Ga", 0.1662, 0.8357, 0.9989], ["Ga", 0.0046, 0.008, 0.9997], ["Ga", 0.1718, 0.3406, 0.9979], ["Ga", 0.3305, 0.6666, 0.9984], ["Ga", 0.3389, 0.1699, 0.0002], ["Ga", 0.5003, 0.5022, 0.0031], ["Ga", 0.6685, 0.841, 0.0013], ["Ga", 0.5044, 0.0036, 0.9984], ["Ga", 0.6677, 0.3362, 0.0012], ["Ga", 0.8375, 0.674, 0.0001], ["Ga", 0.8377, 0.1711, 0.9974], ["N", 0.1659, 0.6693, 0.0139], ["N", 0.3367, 0.0011, 0.0131], ["N", 0.1723, 0.1736, 0.0125], ["N", 0.3334, 0.5039, 0.0138], ["N", 0.4984, 0.8349, 0.0129], ["N", 0.5033, 0.337, 0.0146], ["N", 0.6702, 0.6731, 0.0135], ["N", 0.8373, 0.0068, 0.013], ["N", 0.6706, 0.168, 0.0128], ["N", 0.8323, 0.5057, 0.0137], ["N", 0.0024, 0.84, 0.0131], ["N", 0.0018, 0.3336, 0.0131], ["Ga", 0.1674, 0.6677, 0.0543], ["Ga", 0.334, 0.9997, 0.0539], ["Ga", 0.1679, 0.1682, 0.0537], ["Ga", 0.3321, 0.5004, 0.0544], ["Ga", 0.4988, 0.8333, 0.0539], ["Ga", 0.5003, 0.3332, 0.055], ["Ga", 0.6678, 0.6679, 0.0546], ["Ga", 0.8344, 0.0017, 0.0541], ["Ga", 0.6673, 0.1659, 0.0539], ["Ga", 0.8331, 0.5009, 0.0547], ["Ga", 0.001, 0.8344, 0.0541], ["Ga", 0.0002, 0.3323, 0.054], ["N", 0.0, 0.5, 0.0678], ["N", 0.1667, 0.8333, 0.0678], ["N", 0.0, 0.0, 0.0678], ["N", 0.1667, 0.3333, 0.0678], ["N", 0.3333, 0.6667, 0.0678], ["N", 0.3333, 0.1667, 0.0678], ["N", 0.5, 0.5, 0.0678], ["N", 0.6667, 0.8333, 0.0678], ["N", 0.5, 0.0, 0.0678], ["N", 0.6667, 0.3333, 0.0678], ["N", 0.8333, 0.6667, 0.0678], ["N", 0.8333, 0.1667, 0.0678], ["Ga", 0.0, 0.5, 0.1087], ["Ga", 0.1667, 0.8333, 0.1087], ["Ga", 0.0, 0.0, 0.1087], ["Ga", 0.1667, 0.3333, 0.1087], ["Ga", 0.3333, 0.6667, 0.1087], ["Ga", 0.3333, 0.1667, 0.1087], ["Ga", 0.5, 0.5, 0.1087], ["Ga", 0.6667, 0.8333, 0.1087], ["Ga", 0.5, 0.0, 0.1087], ["Ga", 0.6667, 0.3333, 0.1087], ["Ga", 0.8333, 0.6667, 0.1087], ["Ga", 0.8333, 0.1667, 0.1087], ["N", 0.1667, 0.6667, 0.1221], ["N", 0.3333, 1.0, 0.1221], ["N", 0.1667, 0.1667, 0.1221], ["N", 0.3333, 0.5, 0.1221], ["N", 0.5, 0.8333, 0.1221], ["N", 0.5, 0.3333, 0.1221], ["N", 0.6667, 0.6667, 0.1221], ["N", 0.8333, 1.0, 0.1221], ["N", 0.6667, 0.1667, 0.1221], ["N", 0.8333, 0.5, 0.1221], ["N", 0.0, 0.8333, 0.1221], ["N", 1.0, 0.3333, 0.1221], ["Ga", 0.1667, 0.6667, 0.1631], ["Ga", 0.3333, 1.0, 0.1631], ["Ga", 0.1667, 0.1667, 0.1631], ["Ga", 0.3333, 0.5, 0.1631], ["Ga", 0.5, 0.8333, 0.1631], ["Ga", 0.5, 0.3333, 0.1631], ["Ga", 0.6667, 0.6667, 0.1631], ["Ga", 0.8333, 1.0, 0.1631], ["Ga", 0.6667, 0.1667, 0.1631], ["Ga", 0.8333, 0.5, 0.1631], ["Ga", 0.0, 0.8333, 0.1631], ["Ga", 1.0, 0.3333, 0.1631], ["N", 0.0, 0.5, 0.1765], ["N", 0.1667, 0.8333, 0.1765], ["N", 0.0, 0.0, 0.1765], ["N", 0.1667, 0.3333, 0.1765], ["N", 0.3333, 0.6667, 0.1765], ["N", 0.3333, 0.1667, 0.1765], ["N", 0.5, 0.5, 0.1765], ["N", 0.6667, 0.8333, 0.1765], ["N", 0.5, 0.0, 0.1765], ["N", 0.6667, 0.3333, 0.1765], ["N", 0.8333, 0.6667, 0.1765], ["N", 0.8333, 0.1667, 0.1765], ["Ga", 0.0, 0.5, 0.2175], ["Ga", 0.1667, 0.8333, 0.2175], ["Ga", 0.0, 0.0, 0.2175], ["Ga", 0.1667, 0.3333, 0.2175], ["Ga", 0.3333, 0.6667, 0.2175], ["Ga", 0.3333, 0.1667, 0.2175], ["Ga", 0.5, 0.5, 0.2175], ["Ga", 0.6667, 0.8333, 0.2175], ["Ga", 0.5, 0.0, 0.2175], ["Ga", 0.6667, 0.3333, 0.2175], ["Ga", 0.8333, 0.6667, 0.2175], ["Ga", 0.8333, 0.1667, 0.2175], ["N", 0.1667, 0.6667, 0.2309], ["N", 0.3333, 1.0, 0.2309], ["N", 0.1667, 0.1667, 0.2309], ["N", 0.3333, 0.5, 0.2309], ["N", 0.5, 0.8333, 0.2309], ["N", 0.5, 0.3333, 0.2309], ["N", 0.6667, 0.6667, 0.2309], ["N", 0.8333, 1.0, 0.2309], ["N", 0.6667, 0.1667, 0.2309], ["N", 0.8333, 0.5, 0.2309], ["N", 0.0, 0.8333, 0.2309], ["N", 1.0, 0.3333, 0.2309], ["H", 0.3333, 1.0, 0.2522], ["H", 0.1667, 0.1667, 0.2522], ["H", 0.3333, 0.5, 0.2522], ["H", 0.5, 0.8333, 0.2522], ["H", 0.6667, 0.6667, 0.2522], ["H", 0.6667, 0.1667, 0.2522], ["H", 0.8333, 0.5, 0.2522], ["H", 0.0, 0.8333, 0.2522], ["H", 1.0, 0.3333, 0.2522], ["O", 0.7035, 0.3246, 0.6279], ["O", 0.9151, 0.4301, 0.7291], ["O", 0.0059, 0.8305, 0.6677], ["Ti", 0.9859, 0.1686, 0.7664], ["O", 0.3619, 0.3493, 0.9129], ["Ti", 0.9387, 0.8475, 0.8724], ["N", 0.8534, 0.2542, 0.8664], ["O", 0.7961, 0.8003, 0.811], ["Ti", 0.9139, 0.7426, 0.8002], ["O", 0.6447, 0.9506, 0.8339], ["Ga", 0.8784, 0.2086, 0.6981], ["O", 0.839, 0.7068, 0.9604], ["N", 0.4776, 0.3201, 0.7957], ["O", 0.9459, 0.7166, 0.8451], ["O", 0.9858, 0.4253, 0.9159], ["O", 0.5542, 0.103, 0.7961], ["O", 0.9966, 0.1924, 0.7242], ["Ti", 0.8246, 0.3254, 0.9417], ["N", 0.5145, 0.8554, 0.6689], ["Ga", 0.1422, 0.887, 0.6971], ["Ti", 0.982, 0.1572, 0.6483], ["Ti", 0.2865, 0.5851, 0.8731], ["Ga", 0.8112, 0.9637, 0.8228], ["Ga", 0.2481, 0.8123, 0.7845], ["O", 0.4948, 0.9871, 0.6256], ["O", 0.556, 0.6355, 0.9195], ["O", 0.6749, 0.2472, 0.9138], ["Ti", 0.3694, 0.4794, 0.9356], ["Ga", 0.8868, 0.6716, 0.7345], ["Ga", 0.5157, 0.931, 0.8081], ["O", 0.8281, 0.1444, 0.6244], ["Ti", 0.2333, 0.2793, 0.8834], ["O", 0.3404, 0.3649, 0.7216], ["O", 0.624, 0.3542, 0.8541], ["N", 0.1507, 0.3421, 0.6264], ["Ti", 0.5933, 0.5122, 0.7989], ["O", 0.3883, 0.1857, 0.9633], ["N", 0.5074, 0.995, 0.956], ["O", 0.4963, 0.6485, 0.7207], ["O", 0.5136, 0.0708, 0.8646], ["O", 0.9129, 0.9955, 0.8559], ["Ga", 0.1636, 0.1927, 0.7108], ["N", 0.3158, 0.1949, 0.6263], ["N", 0.1599, 0.8349, 0.9592], ["O", 0.9717, 0.4731, 0.9642], ["N", 0.8412, 0.1669, 0.9545], ["O", 0.8505, 0.063, 0.7905], ["Ti", 0.3057, 0.3386, 0.6443], ["Ga", 0.3215, 0.8333, 0.9503], ["O", 0.6514, 0.8374, 0.6234], ["O", 0.8616, 0.6877, 0.6251], ["Ti", 0.1531, 0.767, 0.8424], ["O", 0.8434, 0.503, 0.8777], ["N", 0.8149, 0.0462, 0.6738], ["Ti", 0.7516, 0.5638, 0.853], ["N", 0.7119, 0.5234, 0.724], ["O", 0.9796, 0.8631, 0.9082], ["O", 0.0162, 0.5271, 0.6239], ["Ga", 0.6198, 0.7505, 0.8892], ["O", 0.1244, 0.1299, 0.7687], ["O", 0.6756, 0.8472, 0.9618], ["Ti", 0.9665, 0.4439, 0.8777], ["Ga", 0.3436, 0.0643, 0.8759], ["N", 0.3084, 0.6605, 0.9583], ["Ga", 0.5615, 0.9361, 0.8708], ["N", 0.4829, 0.5179, 0.6274], ["N", 0.943, 0.8024, 0.7623], ["O", 0.69, 0.7431, 0.6698], ["O", 0.7346, 0.2549, 0.6916], ["O", 0.1078, 0.8317, 0.8072], ["O", 0.3796, 0.0706, 0.9128], ["Ga", 0.6682, 0.8771, 0.6937], ["O", 0.9836, 0.3466, 0.6686], ["O", 0.263, 0.5286, 0.9104], ["Ti", 0.4698, 0.1653, 0.7748], ["Ga", 0.8544, 0.8305, 0.6484], ["Ti", 0.5065, 0.6653, 0.6478], ["Ga", 0.1175, 0.9671, 0.7586], ["Ga", 0.0781, 0.4924, 0.755], ["O", 0.776, 0.5511, 0.8055], ["N", 0.3078, 0.1947, 0.8591], ["O", 0.3375, 0.6746, 0.6264], ["O", 0.6968, 0.9054, 0.7308], ["O", 0.0492, 0.3446, 0.7754], ["N", 0.1307, 0.5996, 0.8594], ["Ti", 0.0051, 0.6765, 0.6447], ["Ga", 0.6751, 0.9917, 0.9399], ["O", 0.5106, 0.5196, 0.9646], ["N", 0.7499, 0.7065, 0.8736], ["N", 0.0581, 0.719, 0.7161], ["N", 0.6997, 0.962, 0.8998], ["O", 0.6779, 0.3189, 0.9626], ["Ti", 0.0498, 0.5667, 0.7003], ["Ga", 0.4551, 0.3123, 0.8365], ["O", 0.2617, 0.4196, 0.8592], ["O", 0.5709, 0.2343, 0.7436], ["O", 0.2806, 0.968, 0.6702], ["O", 0.9002, 0.5394, 0.6719], ["Ga", 0.6669, 0.6818, 0.9504], ["N", 0.0545, 0.1789, 0.9019], ["Ga", 0.6796, 0.2454, 0.8738], ["O", 0.5645, 0.6107, 0.7686], ["Ga", 0.339, 0.8464, 0.6508], ["O", 0.329, 0.838, 0.8208], ["N", 0.9913, 0.0021, 0.6291], ["O", 0.3334, 0.5204, 0.6693], ["Ga", 0.8172, 0.3583, 0.6567], ["O", 0.184, 0.8943, 0.8682], ["O", 0.0159, 0.0197, 0.9602], ["Ga", 0.5489, 0.5161, 0.7343], ["Ga", 0.1369, 0.5046, 0.9444], ["Ti", 0.3228, 0.5159, 0.7082], ["O", 0.1702, 0.6624, 0.6669], ["Ti", 0.6483, 0.9846, 0.6436], ["Ga", 0.8814, 0.1126, 0.8836], ["O", 0.5576, 0.5233, 0.8351], ["N", 0.4616, 0.7415, 0.8711], ["O", 0.1535, 0.0255, 0.7203], ["O", 0.1162, 0.6406, 0.7754], ["Ga", 0.1812, 0.0466, 0.6486], ["Ga", 0.0194, 0.8611, 0.9451], ["Ga", 0.0348, 0.1822, 0.9412], ["Ti", 0.4997, 0.1609, 0.9403], ["N", 0.1833, 0.5344, 0.7211], ["Ga", 0.7206, 0.3571, 0.7226], ["O", 0.4607, 0.82, 0.7761], ["Ga", 0.1642, 0.5112, 0.6432], ["Ga", 0.5639, 0.7755, 0.7535], ["N", 0.1589, 0.1923, 0.6715], ["O", 0.2939, 0.9837, 0.7666], ["O", 0.1731, 0.8206, 0.6252], ["N", 0.1792, 0.357, 0.9574]]}, "structure_after_r2scan": {"lattice_angstrom": [[9.567, 5.524, 0.0], [-9.567, 5.524, 0.0], [0.0, 0.0, 47.77]], "sites_fractional": [["Ga", 0.0016, 0.5008, 0.5849], ["Ga", 0.1701, 0.8325, 0.5868], ["Ga", 0.9998, 0.0001, 0.5886], ["Ga", 0.1647, 0.3319, 0.587], ["Ga", 0.3356, 0.6665, 0.5869], ["Ga", 0.3335, 0.1687, 0.5885], ["Ga", 0.5, 0.498, 0.5887], ["Ga", 0.6658, 0.8334, 0.5847], ["Ga", 0.499, 0.0002, 0.5869], ["Ga", 0.6723, 0.3326, 0.5903], ["Ga", 0.8357, 0.6672, 0.5858], ["Ga", 0.8325, 0.1652, 0.5868], ["N", 0.1704, 0.6672, 0.573], ["N", 0.3339, 0.0017, 0.5744], ["N", 0.1646, 0.1654, 0.5737], ["N", 0.3339, 0.4993, 0.5738], ["N", 0.4987, 0.8335, 0.5732], ["N", 0.5053, 0.3337, 0.5754], ["N", 0.6673, 0.6655, 0.5742], ["N", 0.8343, 0.9992, 0.5735], ["N", 0.6662, 0.1654, 0.5742], ["N", 0.8336, 0.5, 0.5738], ["N", 0.0035, 0.8353, 0.5741], ["N", 0.9977, 0.332, 0.5735], ["Ga", 0.1677, 0.6672, 0.5325], ["Ga", 0.3335, 0.0008, 0.5333], ["Ga", 0.1663, 0.1663, 0.5333], ["Ga", 0.3335, 0.4998, 0.5332], ["Ga", 0.4992, 0.8334, 0.5326], ["Ga", 0.5011, 0.3334, 0.5341], ["Ga", 0.6662, 0.6657, 0.5329], ["Ga", 0.8344, 0.0005, 0.5328], ["Ga", 0.6666, 0.167, 0.5333], ["Ga", 0.8324, 0.4992, 0.533], ["Ga", 0.0009, 0.8345, 0.5331], ["Ga", 0.9999, 0.3328, 0.5327], ["N", 0.0, 0.5, 0.5196], ["N", 0.1667, 0.8333, 0.5196], ["N", 0.0, 0.0, 0.5196], ["N", 0.1667, 0.3333, 0.5196], ["N", 0.3333, 0.6667, 0.5196], ["N", 0.3333, 0.1667, 0.5196], ["N", 0.5, 0.5, 0.5196], ["N", 0.6667, 0.8333, 0.5196], ["N", 0.5, 0.0, 0.5196], ["N", 0.6667, 0.3333, 0.5196], ["N", 0.8333, 0.6667, 0.5196], ["N", 0.8333, 0.1667, 0.5196], ["Ga", 0.0, 0.5, 0.4786], ["Ga", 0.1667, 0.8333, 0.4786], ["Ga", 0.0, 0.0, 0.4786], ["Ga", 0.1667, 0.3333, 0.4786], ["Ga", 0.3333, 0.6667, 0.4786], ["Ga", 0.3333, 0.1667, 0.4786], ["Ga", 0.5, 0.5, 0.4786], ["Ga", 0.6667, 0.8333, 0.4786], ["Ga", 0.5, 0.0, 0.4786], ["Ga", 0.6667, 0.3333, 0.4786], ["Ga", 0.8333, 0.6667, 0.4786], ["Ga", 0.8333, 0.1667, 0.4786], ["N", 0.1667, 0.6667, 0.4652], ["N", 0.3333, 1.0, 0.4652], ["N", 0.1667, 0.1667, 0.4652], ["N", 0.3333, 0.5, 0.4652], ["N", 0.5, 0.8333, 0.4652], ["N", 0.5, 0.3333, 0.4652], ["N", 0.6667, 0.6667, 0.4652], ["N", 0.8333, 1.0, 0.4652], ["N", 0.6667, 0.1667, 0.4652], ["N", 0.8333, 0.5, 0.4652], ["N", 0.0, 0.8333, 0.4652], ["N", 1.0, 0.3333, 0.4652], ["Ga", 0.1667, 0.6667, 0.4242], ["Ga", 0.3333, 1.0, 0.4242], ["Ga", 0.1667, 0.1667, 0.4242], ["Ga", 0.3333, 0.5, 0.4242], ["Ga", 0.5, 0.8333, 0.4242], ["Ga", 0.5, 0.3333, 0.4242], ["Ga", 0.6667, 0.6667, 0.4242], ["Ga", 0.8333, 1.0, 0.4242], ["Ga", 0.6667, 0.1667, 0.4242], ["Ga", 0.8333, 0.5, 0.4242], ["Ga", 0.0, 0.8333, 0.4242], ["Ga", 1.0, 0.3333, 0.4242], ["N", 0.0, 0.5, 0.4108], ["N", 0.1667, 0.8333, 0.4108], ["N", 0.0, 0.0, 0.4108], ["N", 0.1667, 0.3333, 0.4108], ["N", 0.3333, 0.6667, 0.4108], ["N", 0.3333, 0.1667, 0.4108], ["N", 0.5, 0.5, 0.4108], ["N", 0.6667, 0.8333, 0.4108], ["N", 0.5, 0.0, 0.4108], ["N", 0.6667, 0.3333, 0.4108], ["N", 0.8333, 0.6667, 0.4108], ["N", 0.8333, 0.1667, 0.4108], ["Ga", 0.0, 0.5, 0.3699], ["Ga", 0.1667, 0.8333, 0.3699], ["Ga", 0.0, 0.0, 0.3699], ["Ga", 0.1667, 0.3333, 0.3699], ["Ga", 0.3333, 0.6667, 0.3699], ["Ga", 0.3333, 0.1667, 0.3699], ["Ga", 0.5, 0.5, 0.3699], ["Ga", 0.6667, 0.8333, 0.3699], ["Ga", 0.5, 0.0, 0.3699], ["Ga", 0.6667, 0.3333, 0.3699], ["Ga", 0.8333, 0.6667, 0.3699], ["Ga", 0.8333, 0.1667, 0.3699], ["N", 0.1667, 0.6667, 0.3565], ["N", 0.3333, 1.0, 0.3565], ["N", 0.1667, 0.1667, 0.3565], ["N", 0.3333, 0.5, 0.3565], ["N", 0.5, 0.8333, 0.3565], ["N", 0.5, 0.3333, 0.3565], ["N", 0.6667, 0.6667, 0.3565], ["N", 0.8333, 1.0, 0.3565], ["N", 0.6667, 0.1667, 0.3565], ["N", 0.8333, 0.5, 0.3565], ["N", 0.0, 0.8333, 0.3565], ["N", 1.0, 0.3333, 0.3565], ["H", 0.3333, 1.0, 0.3351], ["H", 0.1667, 0.1667, 0.3351], ["H", 0.3333, 0.5, 0.3351], ["H", 0.5, 0.8333, 0.3351], ["H", 0.6667, 0.6667, 0.3351], ["H", 0.6667, 0.1667, 0.3351], ["H", 0.8333, 0.5, 0.3351], ["H", 0.0, 0.8333, 0.3351], ["H", 1.0, 0.3333, 0.3351], ["Ga", 0.9962, 0.4984, 0.0022], ["Ga", 0.1623, 0.8316, 0.9987], ["Ga", 0.002, 0.0031, 0.9997], ["Ga", 0.1695, 0.3378, 0.9982], ["Ga", 0.328, 0.6674, 0.9966], ["Ga", 0.3369, 0.1646, 1.0], ["Ga", 0.496, 0.4977, 0.0036], ["Ga", 0.6656, 0.8357, 0.0016], ["Ga", 0.5023, 0.9991, 0.9995], ["Ga", 0.6656, 0.3317, 0.0015], ["Ga", 0.8345, 0.6703, 0.0003], ["Ga", 0.8345, 0.1665, 0.9979], ["N", 0.1632, 0.6658, 0.0136], ["N", 0.334, 0.997, 0.0133], ["N", 0.1708, 0.1699, 0.0122], ["N", 0.3306, 0.5036, 0.0135], ["N", 0.4962, 0.8302, 0.0131], ["N", 0.5006, 0.3325, 0.0145], ["N", 0.6669, 0.6683, 0.0137], ["N", 0.8348, 0.0023, 0.0131], ["N", 0.6692, 0.1652, 0.0135], ["N", 0.83, 0.5022, 0.0136], ["N", 0.999, 0.8361, 0.0135], ["N", 0.9993, 0.3301, 0.0133], ["Ga", 0.1672, 0.6673, 0.054], ["Ga", 0.3334, 0.9992, 0.0539], ["Ga", 0.1677, 0.1678, 0.0536], ["Ga", 0.3315, 0.501, 0.0541], ["Ga", 0.4982, 0.8323, 0.0539], ["Ga", 0.4999, 0.3325, 0.0549], ["Ga", 0.6674, 0.6674, 0.0546], ["Ga", 0.834, 0.0012, 0.0541], ["Ga", 0.6672, 0.1656, 0.0542], ["Ga", 0.8329, 0.5006, 0.0546], ["Ga", 0.0006, 0.834, 0.0542], ["Ga", 0.9998, 0.332, 0.054], ["N", 0.0, 0.5, 0.0678], ["N", 0.1667, 0.8333, 0.0678], ["N", 0.0, 0.0, 0.0678], ["N", 0.1667, 0.3333, 0.0678], ["N", 0.3333, 0.6667, 0.0678], ["N", 0.3333, 0.1667, 0.0678], ["N", 0.5, 0.5, 0.0678], ["N", 0.6667, 0.8333, 0.0678], ["N", 0.5, 0.0, 0.0678], ["N", 0.6667, 0.3333, 0.0678], ["N", 0.8333, 0.6667, 0.0678], ["N", 0.8333, 0.1667, 0.0678], ["Ga", 0.0, 0.5, 0.1087], ["Ga", 0.1667, 0.8333, 0.1087], ["Ga", 0.0, 0.0, 0.1087], ["Ga", 0.1667, 0.3333, 0.1087], ["Ga", 0.3333, 0.6667, 0.1087], ["Ga", 0.3333, 0.1667, 0.1087], ["Ga", 0.5, 0.5, 0.1087], ["Ga", 0.6667, 0.8333, 0.1087], ["Ga", 0.5, 0.0, 0.1087], ["Ga", 0.6667, 0.3333, 0.1087], ["Ga", 0.8333, 0.6667, 0.1087], ["Ga", 0.8333, 0.1667, 0.1087], ["N", 0.1667, 0.6667, 0.1221], ["N", 0.3333, 1.0, 0.1221], ["N", 0.1667, 0.1667, 0.1221], ["N", 0.3333, 0.5, 0.1221], ["N", 0.5, 0.8333, 0.1221], ["N", 0.5, 0.3333, 0.1221], ["N", 0.6667, 0.6667, 0.1221], ["N", 0.8333, 1.0, 0.1221], ["N", 0.6667, 0.1667, 0.1221], ["N", 0.8333, 0.5, 0.1221], ["N", 0.0, 0.8333, 0.1221], ["N", 1.0, 0.3333, 0.1221], ["Ga", 0.1667, 0.6667, 0.1631], ["Ga", 0.3333, 1.0, 0.1631], ["Ga", 0.1667, 0.1667, 0.1631], ["Ga", 0.3333, 0.5, 0.1631], ["Ga", 0.5, 0.8333, 0.1631], ["Ga", 0.5, 0.3333, 0.1631], ["Ga", 0.6667, 0.6667, 0.1631], ["Ga", 0.8333, 1.0, 0.1631], ["Ga", 0.6667, 0.1667, 0.1631], ["Ga", 0.8333, 0.5, 0.1631], ["Ga", 0.0, 0.8333, 0.1631], ["Ga", 1.0, 0.3333, 0.1631], ["N", 0.0, 0.5, 0.1765], ["N", 0.1667, 0.8333, 0.1765], ["N", 0.0, 0.0, 0.1765], ["N", 0.1667, 0.3333, 0.1765], ["N", 0.3333, 0.6667, 0.1765], ["N", 0.3333, 0.1667, 0.1765], ["N", 0.5, 0.5, 0.1765], ["N", 0.6667, 0.8333, 0.1765], ["N", 0.5, 0.0, 0.1765], ["N", 0.6667, 0.3333, 0.1765], ["N", 0.8333, 0.6667, 0.1765], ["N", 0.8333, 0.1667, 0.1765], ["Ga", 0.0, 0.5, 0.2175], ["Ga", 0.1667, 0.8333, 0.2175], ["Ga", 0.0, 0.0, 0.2175], ["Ga", 0.1667, 0.3333, 0.2175], ["Ga", 0.3333, 0.6667, 0.2175], ["Ga", 0.3333, 0.1667, 0.2175], ["Ga", 0.5, 0.5, 0.2175], ["Ga", 0.6667, 0.8333, 0.2175], ["Ga", 0.5, 0.0, 0.2175], ["Ga", 0.6667, 0.3333, 0.2175], ["Ga", 0.8333, 0.6667, 0.2175], ["Ga", 0.8333, 0.1667, 0.2175], ["N", 0.1667, 0.6667, 0.2309], ["N", 0.3333, 1.0, 0.2309], ["N", 0.1667, 0.1667, 0.2309], ["N", 0.3333, 0.5, 0.2309], ["N", 0.5, 0.8333, 0.2309], ["N", 0.5, 0.3333, 0.2309], ["N", 0.6667, 0.6667, 0.2309], ["N", 0.8333, 1.0, 0.2309], ["N", 0.6667, 0.1667, 0.2309], ["N", 0.8333, 0.5, 0.2309], ["N", 0.0, 0.8333, 0.2309], ["N", 1.0, 0.3333, 0.2309], ["H", 0.3333, 1.0, 0.2522], ["H", 0.1667, 0.1667, 0.2522], ["H", 0.3333, 0.5, 0.2522], ["H", 0.5, 0.8333, 0.2522], ["H", 0.6667, 0.6667, 0.2522], ["H", 0.6667, 0.1667, 0.2522], ["H", 0.8333, 0.5, 0.2522], ["H", 0.0, 0.8333, 0.2522], ["H", 1.0, 0.3333, 0.2522], ["O", 0.7031, 0.3285, 0.6276], ["O", 0.9104, 0.3856, 0.7263], ["O", 0.0146, 0.8318, 0.6671], ["Ti", 0.995, 0.1631, 0.7676], ["O", 0.3516, 0.3203, 0.9155], ["Ti", 0.912, 0.8193, 0.8718], ["N", 0.8414, 0.2289, 0.8679], ["O", 0.8014, 0.7985, 0.8121], ["Ti", 0.8995, 0.722, 0.8013], ["O", 0.6321, 0.9263, 0.8337], ["Ga", 0.8873, 0.2167, 0.7002], ["O", 0.8309, 0.6983, 0.9607], ["N", 0.4615, 0.2724, 0.7985], ["O", 0.9362, 0.6957, 0.8474], ["O", 0.982, 0.4126, 0.9163], ["O", 0.5341, 0.0553, 0.7943], ["O", 0.0012, 0.182, 0.7256], ["Ti", 0.8218, 0.3157, 0.942], ["N", 0.5201, 0.8514, 0.6704], ["Ga", 0.1402, 0.869, 0.698], ["Ti", 0.9806, 0.1482, 0.6495], ["Ti", 0.2795, 0.5557, 0.8718], ["Ga", 0.8068, 0.9597, 0.8231], ["Ga", 0.214, 0.7843, 0.7852], ["O", 0.4974, 0.9831, 0.6263], ["O", 0.5457, 0.6151, 0.9198], ["O", 0.6639, 0.2308, 0.9146], ["Ti", 0.3616, 0.4597, 0.9355], ["Ga", 0.8788, 0.6519, 0.7348], ["Ga", 0.4972, 0.8831, 0.8071], ["O", 0.8255, 0.1421, 0.6257], ["Ti", 0.2252, 0.2544, 0.8856], ["O", 0.3388, 0.3449, 0.7222], ["O", 0.6089, 0.3284, 0.856], ["N", 0.1532, 0.3354, 0.6269], ["Ti", 0.571, 0.4672, 0.8001], ["O", 0.3877, 0.1742, 0.963], ["N", 0.5112, 0.9918, 0.9587], ["O", 0.4974, 0.6219, 0.7212], ["O", 0.5058, 0.0497, 0.8662], ["O", 0.8988, 0.9766, 0.8569], ["Ga", 0.1595, 0.1754, 0.7112], ["N", 0.3113, 0.18, 0.6271], ["N", 0.1503, 0.8313, 0.9596], ["O", 0.9656, 0.4622, 0.9643], ["N", 0.8369, 0.1572, 0.9552], ["O", 0.8564, 0.0655, 0.7918], ["Ti", 0.3058, 0.3262, 0.6445], ["Ga", 0.3148, 0.8434, 0.9461], ["O", 0.6481, 0.8312, 0.6239], ["O", 0.8637, 0.6815, 0.6251], ["Ti", 0.1396, 0.7323, 0.8435], ["O", 0.8327, 0.4786, 0.8775], ["N", 0.823, 0.0464, 0.6756], ["Ti", 0.7347, 0.5331, 0.8531], ["N", 0.7097, 0.4984, 0.7241], ["O", 0.9683, 0.8453, 0.9071], ["O", 0.021, 0.5232, 0.6237], ["Ga", 0.6049, 0.7282, 0.8894], ["O", 0.1235, 0.1116, 0.7708], ["O", 0.6673, 0.8343, 0.9622], ["Ti", 0.9549, 0.4187, 0.878], ["Ga", 0.3346, 0.0259, 0.8805], ["N", 0.3022, 0.6662, 0.9565], ["Ga", 0.5539, 0.9151, 0.8705], ["N", 0.4823, 0.5081, 0.6282], ["N", 0.9313, 0.7805, 0.763], ["O", 0.6938, 0.7381, 0.6697], ["O", 0.7264, 0.2385, 0.6891], ["O", 0.0922, 0.8107, 0.8094], ["O", 0.3691, 0.0001, 0.917], ["Ga", 0.6787, 0.8735, 0.6943], ["O", 0.9874, 0.3455, 0.6692], ["O", 0.2578, 0.5052, 0.9096], ["Ti", 0.4582, 0.1293, 0.7744], ["Ga", 0.8564, 0.8229, 0.6483], ["Ti", 0.508, 0.6587, 0.6479], ["Ga", 0.103, 0.9467, 0.7586], ["Ga", 0.0778, 0.4748, 0.7543], ["O", 0.7603, 0.5301, 0.809], ["N", 0.2958, 0.1553, 0.8643], ["O", 0.3409, 0.6703, 0.627], ["O", 0.7074, 0.8796, 0.7314], ["O", 0.0726, 0.3418, 0.7763], ["N", 0.1198, 0.5636, 0.8589], ["Ti", 0.0051, 0.6662, 0.6441], ["Ga", 0.6688, 0.979, 0.9406], ["O", 0.5021, 0.5077, 0.9652], ["N", 0.7276, 0.6764, 0.873], ["N", 0.0488, 0.6972, 0.716], ["N", 0.6885, 0.9393, 0.9007], ["O", 0.6742, 0.306, 0.9631], ["Ti", 0.0511, 0.5521, 0.699], ["Ga", 0.4342, 0.2686, 0.839], ["O", 0.2579, 0.3883, 0.8596], ["O", 0.5652, 0.2138, 0.7439], ["O", 0.2842, 0.9563, 0.6724], ["O", 0.9006, 0.5314, 0.6712], ["Ga", 0.6572, 0.6689, 0.9506], ["N", 0.0459, 0.1635, 0.9032], ["Ga", 0.6698, 0.2221, 0.8748], ["O", 0.5634, 0.5702, 0.7687], ["Ga", 0.3435, 0.8419, 0.6519], ["O", 0.3086, 0.7943, 0.8185], ["N", 0.9869, 0.9958, 0.6294], ["O", 0.3375, 0.5145, 0.6698], ["Ga", 0.8143, 0.3476, 0.6561], ["O", 0.1974, 0.85, 0.8707], ["O", 0.0072, 0.0109, 0.9604], ["Ga", 0.5389, 0.4777, 0.734], ["Ga", 0.1364, 0.5021, 0.944], ["Ti", 0.3234, 0.499, 0.7083], ["O", 0.1724, 0.653, 0.6675], ["Ti", 0.6479, 0.98, 0.6443], ["Ga", 0.8721, 0.0893, 0.8849], ["O", 0.5329, 0.4855, 0.8353], ["N", 0.4486, 0.7201, 0.8711], ["O", 0.1428, 0.0055, 0.7206], ["O", 0.0835, 0.6138, 0.774], ["Ga", 0.1758, 0.03, 0.6496], ["Ga", 0.0087, 0.8514, 0.9444], ["Ga", 0.0274, 0.175, 0.9421], ["Ti", 0.5009, 0.1458, 0.9415], ["N", 0.1857, 0.5244, 0.721], ["Ga", 0.7129, 0.3312, 0.7215], ["O", 0.4686, 0.7745, 0.7766], ["Ga", 0.1685, 0.5042, 0.6434], ["Ga", 0.5763, 0.7447, 0.7537], ["N", 0.1594, 0.1838, 0.672], ["O", 0.2765, 0.9546, 0.7664], ["O", 0.1764, 0.8164, 0.6258], ["N", 0.1742, 0.3519, 0.9579]]}, "definitions": "The barrier for holes is the channel's valence edge less the insulator's, and that for electrons is the insulator's conduction edge less the channel's. By our own rule, the glass's valence edge passes over one filled level for every 20 anions, which in oxides usually puts it 0.2 to 0.7 eV under the highest, and with nitrogen can put it further. Its conduction edge passes over up to as many empty levels that are spread over fewer than ten atoms.", "run_times": ["r²SCAN and HSE06 on the channel's crystal (4 atoms): 11 s on 16 vCPUs (Intel Xeon).", "melt, quench and vibrations of the glass with PET-MAD, 6 runs (119 atoms): 2,695 to 4,196 s each on 4 vCPUs (AMD EPYC).", "r²SCAN relaxation of the glass in the DFT code, 6 runs (119 atoms): 353 to 992 s each on 16 vCPUs (Intel Xeon).", "levels of the glass in the DFT code, once with HSE06 and twice with dielectric-dependent PBE0, 6 runs (119 atoms): 657 to 933 s each on 16 vCPUs (Intel Xeon).", "melt and quench of the insulator on the channel with PET-MAD, 10 runs (300 atoms): 1,339 to 2,531 s each on 16 vCPUs (AMD EPYC).", "r²SCAN relaxation of the stack in the DFT code, 10 runs (390 atoms): 458 to 1,403 s each on 16 vCPUs (Intel Xeon)."]}